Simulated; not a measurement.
{"formula": "SrAu2SiS4", "space_group": "I222", "property": "effective masses", "method": {"name": "r²SCAN+rVV10 without spin–orbit coupling or phonons, as the bare bands' conductivity masses, averaged over each edge's carriers at 300 K", "program": "The DFT code and BoltzTraP2 26.3.1", "known_error": "In our tests against HSE06 with spin–orbit coupling, r²SCAN's mean masses were 8% off for the electrons of 12 semiconductors and 13% off for the holes of nine, which were mostly too light."}, "notes": ["A carrier's mass is the harmonic mean over directions.", "The distance to the next band is the least at one k-point, among the states within 0.1 eV of the edge.", "Spin–orbit coupling on its heavy atoms can change the masses markedly.", "Coordinates of k are in the reciprocal axes of the conventional cell."], "caution": "The crystal's structure or ground state is in some doubt; see the notes after the results.", "values": {"electron_mass_mₑ": 0.31, "electron_masses_by_direction_mₑ": {"along a": 0.27, "along b": 0.3, "along c": 0.41}, "electron_density_of_states_mass_mₑ": 0.31, "effective_density_of_conduction_states_at_300_K_per_cm3": 4.4e+18, "conduction_bottom_at": "Γ", "distance_to_the_next_conduction_band_eV": 1.83, "hole_mass_mₑ": 0.48, "hole_masses_by_direction_mₑ": {"along c": 0.3, "along b": 0.43, "along a": 1.6}, "hole_density_of_states_mass_mₑ": 0.59, "effective_density_of_valence_states_at_300_K_per_cm3": 1.1e+19, "valence_top_at": "zone-boundary point k = (0, 0, 1)", "distance_to_the_next_valence_band_eV": 1.04}, "structure": {"cell": {"a": 6.254, "b": 7.445, "c": 7.91}, "sites": [["Sr", "2a", 0, 0, 0], ["Au", "4h", 0.5, 0.3053, 0], ["Si", "2d", 0, 0.5, 0], ["S", "8k", 0.1901, 0.332, 0.838]], "relaxed_in": "r²SCAN+rVV10", "starting_structure": "a calculated one from the Alexandria database"}, "ground_state": {"method": "r²SCAN+rVV10", "program": "dft", "energy_above_hull_meV_per_atom": 54, "magnetic_order": "none"}, "notes_on_the_results": {"notes": ["The remaining notes are on the crystal's structure and ground state.", "At its size, the gap in r²SCAN+rVV10 is typically 20 to 40% too narrow, by our tests, and can be under half the real one."]}, "run_times": {"this_property": ["r²SCAN+rVV10 single point with band energies (8 atoms, 45 k-points, bands at 59 k-points): 15 s on 4 vCPUs (AMD EPYC).", "r²SCAN+rVV10 single point with band energies, 5 runs (8 atoms, 45 k-points): from 9 s (bands at 123 k-points) to 16 s (bands at 320 k-points) on 16 vCPUs (AMD EPYC), summing to 65 s.", "BoltzTraP2, band interpolation and Boltzmann transport (8 atoms, 2 bands, 532 irreducible k-points): 24 s on 4 vCPUs (AMD EPYC).", "Together these used 20 vCPU-minutes."]}}